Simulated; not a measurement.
{"formula": "LuV6Sn6", "space_group": "P6/mmm", "property": "plasma frequency and Fermi velocity", "method": {"name": "r²SCAN", "program": "The DFT code and BoltzTraP2 26.3.1", "known_error": "In our tests on 28 metals, its plasma frequencies missed the measured ones by 13% in the median and were mostly too high, most of all in the magnets Fe and FeSn, at 1.7 and 2.6 times the measured."}, "notes": ["BoltzTraP2 interpolated the bands from 488 irreducible k-points. The sums over the Fermi surface are at 300 K, without spin–orbit coupling. The plasma frequency is Drude's, unscreened. All electrons are taken to have one mean free path λ, which isn't calculated. Correlations that make electrons heavier are left out."], "values": {"plasma_frequency_eV": 1.92, "rms_fermi_velocity_1e5_m_per_s": 3.13, "resistivity_times_mean_free_path_1e-16_ohm_m2": 44.7, "lowest_plasma_frequency_eV": 1.8, "highest_plasma_frequency_eV": 1.98, "resistivity_times_mean_free_path_along_best_axis_1e-16_ohm_m2": 43.5, "resistivity_times_mean_free_path_along_worst_axis_1e-16_ohm_m2": 47.2}, "structure": {"cell": {"a": 5.455, "c": 9.202}, "sites": [["Lu", "1a", 0, 0, 0], ["V", "6i", 0.5, 0, 0.248], ["Sn", "2c", "1/3", "2/3", 0], ["Sn", "2d", "1/3", "2/3", 0.5], ["Sn", "2e", 0, 0, 0.3267]], "relaxed_in": "r²SCAN", "starting_structure": "a calculated one from the Open Quantum Materials Database"}, "ground_state": {"method": "r²SCAN", "program": "dft", "energy_above_hull_meV_per_atom": 0, "magnetic_order": "none"}, "notes_on_the_results": {"notes": ["The plasma frequency is 1.98 eV in the ab plane and 1.80 along c, with a root mean square of 1.92. On their own k-mesh, these sums have 0.26 states per eV and atom at the Fermi level.", "The resistivity times λ is 43.5 × 10⁻¹⁶ Ω m² in the ab plane and 47.2 along c, with a harmonic mean of 44.7."]}, "run_times": {"this_property": ["r²SCAN single point with band energies (13 atoms, 245 k-points, bands at 36 k-points): 19 s on 4 vCPUs (AMD EPYC).", "r²SCAN single point with band energies, 6 runs (13 atoms, 245 k-points): from 11 s (bands at 76 k-points) to 26 s (bands at 320 k-points) on 16 vCPUs (AMD EPYC), summing to 2.1 min.", "BoltzTraP2, band interpolation and Boltzmann transport, 4 runs (13 atoms, 9 bands): from 3 s (36 irreducible k-points) to 6 s (488 irreducible k-points) on 4 vCPUs (AMD EPYC), summing to 16 s.", "Together these used 36 vCPU-minutes."]}}